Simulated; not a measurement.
{"formula": "CoP3", "space_group": "Im-3", "property": "a structure, formation energy and energy above competing phases from up to four learned potentials", "method": {"name": "a look by learned potentials, starting from the crystal as relaxed in r²SCAN", "program": "UPET 0.3.1; MACE 0.3.16; ASE 3.30", "run_in": "the learned potential PET-OMATPES", "as_run": ["Learned potentials relaxed the crystal again, with its symmetry kept, so the structure and all values here come from their relaxations and not from DFT's. They give no moments and no gap. This is PET-OMATPES's structure."], "in_general": "Up to four learned potentials, and not DFT, relax the crystal, its elements and its likeliest competing phases: PET-MAD 1.6 and PET-OMATPES, which learned r²SCAN, and PET-OMat and MACE-MPA-0, which learned PBE. The first that suits it gives the values. None has dispersion or tells magnetic orders apart. For nine in ten dense, nonmagnetic crystals, volume was within 1% of r²SCAN's, and energy above competing phases within 25 meV per atom. ASE relaxes each structure, and our own scripts compare their energies. A gas is taken as a solid, with a fixed correction to r²SCAN's gas in the potentials that learned that functional.", "caveats": ["In our tests against r²SCAN, PET-OMATPES's formation energies were typically 0.1 eV too low for each Co (with a scatter of 0.1)."]}, "notes": ["potential | learned from | space group | volume (Å³ per atom) | formation energy (eV per atom) | height above the lowest mixture (meV per atom)", "Fixed settings of the potentials' relaxations of a crystal and its competing phases, unless a run says otherwise: BFGS moves the atoms and the cell together, in steps of up to 0.15 Å, until the forces are under 0.003 eV/Å or ten energies in a row lie within 0.04 meV per atom. It stops after 300 steps, or fewer in a cell of over 20 atoms, and has then settled only if its energy moved by under 2 meV per atom in the last fifth of those steps."], "caution": "Some of these results are doubtful; see the notes after them.", "values": {"volume_in_a_learned_potential_at_its_own_relaxed_structure_in_Å³_per_atom": 14.15, "formation_energy_in_a_learned_potential_at_its_own_relaxed_structures_in_eV_per_atom": -0.499, "energy_above_competing_phases_in_a_learned_potential_at_its_own_relaxed_structures_in_meV_per_atom": -112}, "structure": {"cell": {"a": 7.69}, "sites": [["Co", "8c", 0.25, 0.25, 0.25], ["P", "24g", 0, 0.1455, 0.3479]], "relaxed_in": "r²SCAN", "starting_structure": "a measured one from the Crystallography Open Database"}, "notes_on_the_results": {"notes": ["Learned potentials relaxed the crystal again, with its symmetry kept, so the structure and all values here come from their relaxations and not from DFT's. They give no moments and no gap. This is PET-OMATPES's structure.", "Relaxed CoP₃: space group Im-3, 16 atoms in the primitive cell, 14.15 Å³ per atom, 4.45 g/cm³", "{\"group\": \"Im-3\", \"cell\": {\"a\": 7.679}, \"sites\": [[\"Co\", \"8c\", 0.25, 0.25, 0.25], [\"P\", \"24g\", 0, 0.1453, 0.3482]]}", "Neighbours: Co has 6 P at 2.21 Å [CoP₆ octahedron, angles 84 to 96°]. P has 2 Co at 2.21 Å and 2 P at 2.23 and 2.33 Å. The shortest Co–Co distance is 3.84 Å.", "PET-OMATPES | r²SCAN | Im-3 | 14.15 | −0.499 | −112", "PET-OMat | PBE | Im-3 | 14.38 | −0.521 | −108", "MACE-MPA-0 | PBE | Im-3 | 14.53 | −0.492 | −64", "Each potential's energies are on its own scale. It relaxed the elements too, and the listed phases that were likeliest to compete: 5 compounds of other formulas. In PET-OMATPES the energy above these competing phases is −112 meV per atom, which is the height above the mixture.", "PET-MAD is left out, since it learned from calculations without spin. Given the above, the following numbers count as no result, and can be far off. PET-MAD gave a volume of 14.37 Å³ per atom, a formation energy of −0.624 eV per atom and a height of −105 meV per atom above the lowest mixture.", "In PET-OMATPES, PET-OMat and PET-MAD, the lowest mixture is 75% CoP₂ (from the Materials Project, space group P2_1/c) and 25% elemental P (space group Cmce), by atoms. In MACE-MPA-0, it is 62% CoP₄ (structure by analogy, space group C2/m) and 38% CoP₂ (from the Materials Project, space group P2_1/c), by atoms.", "In our tests against r²SCAN, PET-OMATPES's formation energies were typically 0.1 eV too low for each Co (with a scatter of 0.1). The two that learned PBE differ by over 40 meV per atom in a height, although their atoms are arranged alike, so at least one of them is far off here.", "Relaxing the crystal took 5 steps in PET-OMATPES (from PET-OMat's result), 5 steps in PET-OMat and 5 steps in MACE-MPA-0."]}, "run_times": {"this_calculation": ["The learned potentials MACE-MPA-0, PET-MAD, PET-OMat and PET-OMATPES, relaxation in each, 10 runs: from 15 s (2 atoms) to 42 s (10 atoms) on 4 vCPUs, summing to 4.0 min."]}}